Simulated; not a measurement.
{"formula": "Rb2ScV3F12", "space_group": "R-3m", "property": "magnetic ordering temperature, exchange couplings and magnons", "method": {"name": "r²SCAN linear response, with a classical Monte Carlo", "program": "The DFT code and UppASD 6.0.2", "known_error": "For each of ten metals of 3d elements in our tests, it gave too high an ordering temperature, by a factor of up to two, and for SrFeO₃ by four."}, "notes": ["These values belong to the calculated collinear order, which may well not be the real one, and another order would have others.", "The spins are turned slightly, with all the electrons free to relax, and the energy is mapped on E = −Σ J e·e over pairs of unit vectors, so a positive J favours parallel spins.", "The response is on a k-mesh of 98 points, with 192 empty bands and a smearing of 0.05 eV.", "The response leaves out the U with which the crystal was relaxed.", "The Curie–Weiss temperature is much rougher than an ordering temperature, and can have the wrong sign where couplings compete.", "A coupling's neighbours are the number of such pairs that an atom of its first site has, on average.", "The remaining notes are on the crystal's structure and ground state.", "r²SCAN+U can choose the wrong magnetic order, or give one to a crystal that really has none."], "caution": "Some of these results are doubtful; see the notes after them.", "values": {"curie_temperature_K": 77, "mean_field_temperature_K": 204, "curie_weiss_temperature_K": 204, "model_keeps_the_order": true, "magnon_bandwidth_meV": 60, "spin_wave_stiffness_meV_Å2": 23, "exchange_stiffness_pJ_per_m": 0.25, "mean_spins_with_what_they_induce_μB": {"V": 2.67}, "chief_couplings": [{"pair": "V–V", "distance_Å": 3.69, "neighbours": 4, "J_meV": 13.3}, {"pair": "V–V", "distance_Å": 6.4, "neighbours": 4, "J_meV": -0.1}, {"pair": "V–V", "distance_Å": 6.56, "neighbours": 4, "J_meV": 0.02}, {"pair": "V–V", "distance_Å": 7.39, "neighbours": 4, "J_meV": -0.05}, {"pair": "V–V", "distance_Å": 7.39, "neighbours": 2, "J_meV": 0.04}]}, "structure": {"cell": {"a": 7.386, "c": 18.616}, "sites": [["Rb", "6c", 0, 0, 0.3851], ["Sc", "3a", 0, 0, 0], ["V", "9d", 0.5, 0, 0.5], ["F", "18h", 0.1306, 0.8694, 0.9404], ["F", "18h", 0.1315, 0.8685, 0.1918]], "relaxed_in": "r²SCAN+U (U = 1 eV on V)", "starting_structure": "a calculated one from the Alexandria database"}, "ground_state": {"method": "r²SCAN+U", "program": "dft", "energy_above_hull_meV_per_atom": 13, "magnetic_order": "ferromagnetic", "kind_of_order_is_decided_in_this_method": false}, "notes_on_the_results": {"notes": ["In this calculation it is an insulator, with a gap of 0.11 eV. That is judged on a k-mesh, between whose points so narrow a gap may close.", "All of one atom's couplings add up to: V +52.8 meV. The model fades them out between 7 and 14 Å, and each sum is of the faded ones, though the chief couplings are given whole.", "In the model this order is stable against every small turn, so no spiral, canting or other order lies lower.", "In one direction its order has next to no stiffness, since its layers or chains are hardly coupled or since couplings cancel, and a lone layer or chain of such spins never quite orders. So the Monte Carlo's figure is only an estimate: the temperature at which the order spreads across the finite sample that was simulated, or across one of its layers. Whether and where the real crystal orders would depend on its anisotropy and on quantum fluctuations, which are left out.", "The magnons are from linear spin-wave theory without anisotropy. Their stiffness is the geometric mean of three principal values that run from 0.72 to 130 meV Å².", "The remaining notes are on the crystal's structure and ground state.", "The magnetic order is undecided, since the lowest states are too close to rank with confidence.", "The ground state's Fermi level lies about 0.3 eV below a gap of about 1.7 eV, with 1 hole between them for every 18 atoms.", "The crystal comes out as a metal with its U, which suits insulators: a U favours moments, and an order of charges or orbitals that would open a gap can be missed."]}, "run_times": {"this_property": ["r²SCAN single point (18 atoms, 4×4×4 k-mesh, spin-polarised, light settings): 41 s on 4 vCPUs (Intel Xeon).", "r²SCAN single point with exchange couplings (18 atoms, 98 k-points, spin-polarised): 2.6 min on 16 vCPUs (Intel Xeon).", "UppASD, classical Heisenberg Monte Carlo temperature scan with the model's ground state and spin waves (3 spins and 183 couplings per cell, supercells of some thousands of spins): 29 s on 16 vCPUs (AMD EPYC).", "Together these used 53 vCPU-minutes."]}}